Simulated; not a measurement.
{"formula": "Sc3HfRu4", "space_group": "R-3m", "property": "Mössbauer parameters", "of": {"nucleus": "99Ru"}, "method": {"name": "r²SCAN", "program": "dft", "known_error": "In our tests its isomer shifts missed 11 measured ones by 0.06 mm/s on average, of a range of 1.9."}, "notes": ["The parameters are for atoms at rest. Velocities are for the γ ray of 89.4 keV. The coupling is eQVzz, for the excited level's tabulated quadrupole moment Q of +231 mb (Stone, IAEA, INDC(NDS)-0833, 2021). A site's number counts its element's sites in the structure's order.", "The isomer shift is against Ru metal, from the density at the nucleus by a straight line that is fitted to the measured shifts of 11 sites. Four of those are complex ions, which we calculated in salts of our own choice. We haven't compared this nucleus's calculated couplings with measured ones.", "Spin–orbit coupling is left out, which can move the gradients at and beside Hf. In our tests it moved some heavy elements' by next to nothing, and Bi's in Bi₂Se₃ by over half."], "values": {"sites": {"Ru1": {"isomer_shift_mm_per_s": -0.11, "quadrupole_coupling_mm_per_s": 0.01, "Vzz_1e21_V_per_m2": 0.159, "asymmetry": 0, "Vzz_axis": "along c (towards a neighbouring Sc)"}, "Ru2": {"isomer_shift_mm_per_s": -0.11, "quadrupole_coupling_mm_per_s": 0.03, "Vzz_1e21_V_per_m2": 0.39, "asymmetry": 0, "Vzz_axis": "along c (along its bonds to Hf and Sc)"}}, "mean_isomer_shift_mm_per_s": -0.11}, "structure": {"cell": {"a": 4.528, "c": 22.141}, "sites": [["Sc", "3a", 0, 0, 0], ["Sc", "6c", 0, 0, 0.2513], ["Hf", "3b", 0, 0, 0.5], ["Ru", "6c", 0, 0, 0.1261], ["Ru", "6c", 0, 0, 0.3763]], "relaxed_in": "r²SCAN", "starting_structure": "a calculated one from the Alexandria database"}, "ground_state": {"method": "r²SCAN", "program": "dft", "energy_above_hull_meV_per_atom": 0, "magnetic_order": "none"}, "notes_on_the_results": {"notes": ["By Löwdin's projections, Ru1's d orbitals hold 7.55 electrons, and dxy + dx²−y² − (dxz + dyz)/2 − dz² is −0.03, with z along the axis of Vzz; Ru2's d orbitals hold 7.60 electrons, and dxy + dx²−y² − (dxz + dyz)/2 − dz² is +0.04, with z along the axis of Vzz. These counts move charge from anions to cations, so they compare only between sites with like neighbours, and to about 0.03 electron. A positive imbalance makes Vzz more positive, but uneven p orbitals, which aren't counted, often outweigh it."]}, "run_times": {"this_property": ["r²SCAN single point with electric field gradients (8 atoms, 2,916 k-points): 15 s on 16 vCPUs (AMD EPYC).", "r²SCAN single point with electric field gradients (8 atoms, 1,372 k-points): 26 s on 4 vCPUs (AMD EPYC).", "r²SCAN single point (8 atoms, 864 k-points): 27 s on 4 vCPUs (AMD EPYC).", "Together these used 7.5 vCPU-minutes."]}}